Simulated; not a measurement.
{"formula": "BAs", "space_group": "P6_3mc", "property": "spin–orbit splittings at the band edges", "method": {"name": "r²SCAN with spin–orbit coupling", "program": "dft", "known_error": "In our tests on 11 semiconductors with no atom heavier than tellurium, r²SCAN's split-off energies were typically 5% under the measured ones (in Carrier and Wei, arXiv:cond-mat/0403409), while its gaps are usually too narrow, and its spin splittings have had only one test against measurement (Sakano et al., arXiv:1205.3005)."}, "notes": ["The bands, and so the gap, were made self-consistent with spin–orbit coupling, with no atom moved.", "The remaining notes are on the crystal's structure and ground state.", "The gap in r²SCAN is typically 20 to 30% too narrow, by our tests."], "caution": "Some of these results are doubtful; see the notes after them.", "values": {"r²SCAN_gap_without_the_coupling_eV": 1.33, "r²SCAN_gap_with_the_coupling_eV": 1.26, "valence_top_at": "Γ", "conduction_bottom_at": "M", "valence_spin_splitting_meV": 0, "valence_spin_splitting_coefficient_α_eV_Å": "under 0.05", "conduction_spin_splitting_meV": 0, "conduction_spin_splitting_coefficient_α_eV_Å": 0.09}, "measured": ["Measured on BAs (cubic (zinc blende), F-43m): band gap 1.82 eV (single crystal, 300 K, UV-visible absorption).", "Measured on BAs (cubic, F-43m): band gap 1.81 eV."], "structure": {"cell": {"a": 3.366, "c": 5.574}, "sites": [["B", "2b", "1/3", "2/3", 0], ["As", "2b", "1/3", "2/3", 0.3742]], "relaxed_in": "r²SCAN", "starting_structure": "a calculated one from the Alexandria database"}, "ground_state": {"method": "r²SCAN", "program": "dft", "energy_above_hull_meV_per_atom": 30, "magnetic_order": "none"}, "notes_on_the_results": {"notes": ["Without the coupling, the valence edge at Γ has three levels within 394 meV. With it, the second pair of levels there lies 117 meV lower than the first, and the third 498 meV lower. The closest fit to one threefold level has a split-off energy of 220 meV. That doesn't count as a value, since levels so far apart may be unrelated, and fit by chance.", "Without the coupling, the conduction edge isn't a threefold level that lies clear of the other bands, so it gets no split-off energy.", "Spins at the valence edge: the band's two branches lie within 1 meV of each other. Near Γ they have no splitting that is linear in k, or one with a coefficient under 0.05 eV Å.", "Spins at the conduction edge: the band's two branches lie within 1 meV of each other. Near M they part by 2αk, with a linear coefficient α of 0.09 eV Å along [0 1 0] and next to nothing across it. The spins keep mostly to one axis, along [2 1 0]. Their component along it makes up 90% of their squared length, with each direction of k weighted by its splitting squared. By the same measure, Rashba's pattern makes up 80%. The points that are equivalent to it, or nearly, have other axes, and over them all the share is 50%.", "The remaining notes are on the crystal's structure and ground state.", "Another structure of this formula, a measured one (COD 9008833) in space group F-43m, lies 12 meV per atom below the crystal."]}, "run_times": {"this_property": ["r²SCAN+SOC single point with band energies (4 atoms, 196 k-points, with a search for the band edges over many further k-points): 10 s on 4 vCPUs (AMD EPYC)."]}}